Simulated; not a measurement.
{"material": "amorphous Hf₄₇Si₃₉Al₁₄ oxide", "family": "amorphous high-κ oxides", "design": {"base": "Hf", "second": "Al", "second_percent": 14, "third": "Si", "third_percent": 39, "fourth": null, "fourth_percent": 0, "nitrogen": 0}, "nominal_atomic_percent": {"Al": 4.78, "Hf": 16.04, "O": 65.87, "Si": 13.31}, "method": "One cell of this glass, which learned potentials quenched from the melt and DFT then relaxed. One cell's values scatter about the glass's. Springs kept the hot anions from pairing. So fast a quench leaves more disorder than a real glass has, and the composition may really crystallise or unmix. VASP then calculated the cells in r²SCAN+rVV10 at one k-point, without spin. A cell counts as relaxed if no force is over 0.15 eV/Å. A learned potential proposes how the ions follow a strain or a field, and directions in which it slides are pinned. That can leave one cell's modulus a fifth too high. The moduli are Voigt's averages, an upper bound. Neighbours are counted within 1.32 times the cation's usual distance to its three nearest anions, and their means are over the cations. The mean bond length averages each kind of bond's median. The formation energy is from the elements' crystals and molecules, whose runs had their own cutoff and k-meshes, with no correction. The electrons' responses are plain r²SCAN's. The spectrum is of independent electrons on a finer mesh, with the empty bands raised by HSE06's shift. Tauc's line is fitted where α is 30,000 to 200,000 per cm, and no gap is given where it ends well below the cells' lowest transitions. The index is at 633 nm, from ε∞ in a finite field, with that spectrum's dispersion.", "check_against_measurements": {"summary": "Against measurements on dense films and bulk glasses of oxides and oxynitrides, this method's mean error, and its root-mean-square error in a change, were: density 1% low and 5% (45 cases); Young's modulus 18% low and 21% (29 cases); index 1% high and 3% (34 cases); dielectric constant κ 3% low and 37% (76 cases); Tauc gap 13% low and 23% (31 cases, and 1 with no value). Over amorphous materials of all sorts, they were 1% high and 2% for 50 bond lengths, and 1% high and 13% for 53 coordination numbers. No formation energy or thermal conductivity was compared.", "properties": {"density": {"bar": "met", "least_change_taken_as_resolved": "12%"}, "Young's modulus": {"bar": "missed, with an error in a change of 21% (23% among films), against a bar of 11% and 64% for predicting no change", "least_change_taken_as_resolved": "26%"}, "refractive index": {"bar": "missed, with an error in a change of 4.1% among films, against a bar of 3.5% and 19% for predicting no change", "least_change_taken_as_resolved": "7%"}, "dielectric constant κ": {"bar": "missed, with an error in a change of 37% (45% among films), against a bar of 15% and 90% for predicting no change", "least_change_taken_as_resolved": "57%"}, "Tauc gap": {"bar": "missed, with an error in a change of 23%, against a bar of 9% and 39% for predicting no change", "least_change_taken_as_resolved": "26%"}, "mean bond length": {"bar": "missed, with an error in a change of 2.7% among films, against a bar of 2% and 22% for predicting no change", "least_change_taken_as_resolved": "4%"}, "mean coordination number": {"bar": "missed, with an error in a change of 13% (15% among films), against a bar of 10% and 69% for predicting no change", "least_change_taken_as_resolved": "17%"}}}, "atoms_in_the_cell": {"Al": 4, "Hf": 16, "O": 64, "Si": 13}, "density_g_per_cm3": 5.815, "youngs_modulus_gpa": 88.014, "mean_coordination": 5.121, "mean_bond_length_angstrom": 1.936, "formation_energy_ev_per_atom": -3.32, "static_dielectric_constant": 10.837, "refractive_index": 1.801, "tauc_gap_ev": 6.048, "bulk_modulus_gpa": 77.663, "shear_modulus_gpa": 33.564, "electronic_dielectric_constant": 3.176, "hse06_gap_between_levels_at_gamma_ev": 5.692, "failures": [], "structure_from_the_learned_potential": {"cubic_cell_side_angstrom": 10.773, "positions_angstrom": {"Al": [[7.824, 6.478, 9.328], [10.474, 7.427, 7.919], [4.879, 5.598, 1.413], [3.918, 7.528, 5.372]], "Hf": [[8.532, 6.087, 1.413], [10.014, 4.345, 9.383], [8.044, 9.98, 7.217], [0.977, 7.019, 0.717], [1.946, 4.933, 6.876], [9.343, 5.138, 6.116], [9.739, 2.018, 6.359], [1.745, 1.957, 5.039], [4.91, 10.446, 5.176], [4.228, 6.89, 9.441], [9.037, 2.748, 3.227], [8.112, 9.497, 0.593], [6.657, 3.552, 0.425], [10.214, 10.113, 4.117], [4.928, 8.792, 2.121], [2.833, 4.152, 9.939]], "O": [[8.466, 10.11, 2.648], [6.595, 5.345, 1.623], [9.473, 0.09, 0.215], [10.1, 7.306, 2.216], [3.678, 1.238, 5.68], [6.09, 9.162, 3.865], [10.362, 5.669, 0.203], [3.567, 9.165, 5.582], [8.053, 4.957, 10.317], [8.668, 8.615, 4.644], [8.287, 7.651, 10.556], [9.007, 4.547, 2.472], [7.405, 7.918, 2.163], [10.575, 2.092, 1.752], [3.7, 5.047, 2.577], [3.621, 2.566, 9.108], [7.504, 5.788, 6.123], [10.224, 9.107, 7.352], [7.441, 10.105, 9.341], [2.853, 8.15, 8.67], [6.298, 10.508, 6.542], [5.005, 0.66, 3.385], [9.511, 0.641, 8.058], [10.416, 1.593, 4.341], [4.154, 7.345, 3.563], [10.13, 2.511, 10.002], [4.983, 0.391, 9.048], [0.745, 0.744, 6.598], [9.287, 3.646, 7.618], [1.224, 10.298, 8.914], [0.63, 3.414, 6.091], [1.146, 4.338, 8.724], [5.321, 3.006, 4.553], [4.755, 4.767, 10.615], [4.712, 7.283, 0.833], [3.202, 9.536, 2.389], [2.156, 0.967, 1.542], [0.445, 6.271, 6.837], [7.594, 8.045, 7.389], [5.39, 2.479, 7.192], [7.35, 1.848, 3.49], [3.145, 3.559, 5.932], [6.035, 9.899, 0.61], [0.363, 9.917, 2.303], [2.771, 6.117, 5.134], [3.405, 5.432, 8.195], [8.827, 3.451, 5.133], [5.504, 2.782, 1.839], [1.899, 8.802, 0.326], [1.817, 2.914, 3.31], [8.212, 2.326, 1.03], [8.892, 0.231, 5.663], [2.527, 6.129, 10.666], [9.237, 6.194, 8.293], [10.217, 5.901, 4.477], [1.823, 3.452, 0.691], [0.471, 8.409, 4.503], [6.301, 2.549, 9.579], [5.307, 8.546, 9.268], [5.209, 7.093, 6.358], [1.562, 6.597, 2.838], [0.413, 7.794, 9.481], [1.706, 0.144, 4.081], [6.266, 6.22, 8.542]], "Si": [[7.661, 8.906, 3.464], [1.472, 2.403, 1.826], [0.104, 7.095, 3.672], [0.122, 10.576, 7.775], [9.59, 1.665, 0.453], [5.842, 9.966, 9.676], [6.614, 6.799, 7.0], [1.872, 10.457, 2.508], [1.703, 8.866, 9.512], [5.065, 1.994, 8.73], [5.773, 2.073, 3.26], [3.019, 6.136, 3.49], [4.485, 2.666, 5.878]]}}, "structure_relaxed_by_dft": {"cubic_cell_side_angstrom": 10.752, "positions_angstrom": {"Al": [[7.815, 6.485, 9.288], [10.462, 7.423, 7.897], [4.874, 5.577, 1.405], [3.902, 7.503, 5.355]], "Hf": [[8.517, 6.078, 1.406], [9.991, 4.336, 9.375], [8.03, 9.947, 7.207], [0.978, 7.016, 0.709], [1.934, 4.927, 6.861], [9.345, 5.131, 6.102], [9.691, 2.033, 6.352], [1.73, 1.965, 5.048], [4.879, 10.411, 5.174], [4.235, 6.865, 9.426], [9.027, 2.74, 3.216], [8.099, 9.477, 0.604], [6.657, 3.541, 0.414], [10.193, 10.108, 4.123], [4.923, 8.773, 2.121], [2.822, 4.148, 9.915]], "O": [[8.447, 10.088, 2.663], [6.588, 5.333, 1.611], [9.473, 0.069, 0.214], [10.084, 7.305, 2.204], [3.665, 1.231, 5.67], [6.063, 9.134, 3.873], [10.348, 5.666, 0.192], [3.524, 9.132, 5.564], [8.04, 4.952, 10.286], [8.627, 8.608, 4.69], [8.276, 7.641, 10.534], [9.02, 4.527, 2.436], [7.389, 7.903, 2.172], [10.562, 2.07, 1.754], [3.695, 5.015, 2.559], [3.595, 2.556, 9.074], [7.504, 5.792, 6.084], [10.202, 9.102, 7.336], [7.433, 10.091, 9.326], [2.866, 8.146, 8.66], [6.279, 10.46, 6.538], [4.989, 0.643, 3.374], [9.471, 0.651, 8.049], [10.398, 1.598, 4.345], [4.159, 7.313, 3.55], [10.138, 2.498, 9.982], [4.958, 0.378, 9.034], [0.732, 0.775, 6.594], [9.256, 3.646, 7.609], [1.216, 10.298, 8.903], [0.602, 3.444, 6.078], [1.139, 4.336, 8.702], [5.292, 3.001, 4.527], [4.751, 4.756, 10.58], [4.707, 7.263, 0.831], [3.192, 9.506, 2.407], [2.175, 0.974, 1.552], [0.451, 6.282, 6.803], [7.583, 8.008, 7.434], [5.382, 2.469, 7.172], [7.332, 1.847, 3.476], [3.127, 3.546, 5.933], [6.017, 9.884, 0.616], [0.352, 9.914, 2.305], [2.764, 6.09, 5.118], [3.399, 5.424, 8.175], [8.801, 3.453, 5.113], [5.492, 2.776, 1.819], [1.902, 8.799, 0.333], [1.8, 2.927, 3.317], [8.203, 2.305, 1.018], [8.863, 0.246, 5.655], [2.531, 6.121, 10.643], [9.239, 6.176, 8.272], [10.214, 5.868, 4.445], [1.808, 3.458, 0.69], [0.46, 8.394, 4.492], [6.288, 2.529, 9.557], [5.331, 8.509, 9.253], [5.205, 7.09, 6.335], [1.569, 6.588, 2.825], [0.421, 7.791, 9.457], [1.701, 0.156, 4.088], [6.255, 6.171, 8.513]], "Si": [[7.639, 8.886, 3.485], [1.474, 2.405, 1.829], [0.113, 7.077, 3.656], [0.112, 10.577, 7.768], [9.587, 1.647, 0.448], [5.833, 9.943, 9.661], [6.603, 6.775, 6.982], [1.871, 10.44, 2.515], [1.713, 8.868, 9.495], [5.045, 1.981, 8.708], [5.752, 2.059, 3.24], [3.018, 6.105, 3.474], [4.474, 2.661, 5.862]]}}, "run_times": ["melt and quench on the learned potential PET-MAD-S 1.6 (with VASP's single points, to correct its pressure), 6 runs (97 to 102 atoms): 2,970 to 7,198 s each on 4 vCPUs (AMD EPYC, Intel Xeon).", "r²SCAN+rVV10 relaxation in VASP, 6 runs (97 to 102 atoms): 327 to 939 s each on 16 vCPUs (AMD EPYC).", "r²SCAN response to a field in VASP, 4 runs (97 to 102 atoms): 1,020 to 2,677 s each on 16 vCPUs (AMD EPYC, Intel Xeon).", "r²SCAN+rVV10 force constants in VASP, 4 runs (97 to 102 atoms): 497 to 695 s each on 16 vCPUs (AMD EPYC, Intel Xeon).", "r²SCAN+rVV10 elastic constants in VASP, 6 runs (97 to 102 atoms): 827 to 1,620 s each on 16 vCPUs (AMD EPYC).", "HSE06 levels in VASP, 4 runs (97 to 102 atoms): 124 to 188 s each on 16 vCPUs (AMD EPYC, Intel Xeon).", "r²SCAN optical spectrum in VASP, 4 runs (97 to 102 atoms): 538 to 654 s each on 16 vCPUs (AMD EPYC, Intel Xeon).", "r²SCAN response to a field in VASP (again, by damped steps, as the Born charges had missed their sum rule) (100 atoms): 1,127 s on 16 vCPUs (Intel Xeon)."]}